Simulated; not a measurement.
{"formula": "Ce2Hf2O5Se2", "space_group": "I4/mmm", "property": "electric field gradients and quadrupole couplings", "method": {"name": "r²SCAN", "program": "dft", "known_error": "In our tests on 74 crystals, none a known magnet or with a U, 83 quadrupole couplings lay typically 10% from the measured ones, but small ones can be far off, and in four salts with nearly degenerate d orbitals Fe's Mössbauer splittings were mostly 1.6 to 3 times too large."}, "notes": ["The gradients are for atoms at rest. Vzz is the tensor's principal value of largest size. A coupling is the size of eQVzz/h, for the isotope's tabulated quadrupole moment Q (Stone, IAEA, INDC(NDS)-0833, 2021). A site's number counts its element's sites in the structure's order.", "Spin–orbit coupling is left out, which can move the gradients at and beside Ce and Hf. In our tests it moved some heavy elements' by next to nothing, and Bi's in Bi₂Se₃ by over half.", "The gradients are those of the magnetic state, whose order, uneven filling of the orbitals or slight distortion can give a site a gradient or an asymmetry that the structure's symmetry forbids. Where it makes a site's atoms differ, the largest is given. An NQR line leaves out the hyperfine field of that order, which would split it.", "The remaining notes are on the crystal's structure and ground state.", "r²SCAN leaves the 4f electron of trivalent Ce at the Fermi level, which can make an insulator a metal. A partly filled 4f shell has several states in r²SCAN, and a calculation can end in one that is up to 0.1 eV per atom above the lowest.", "Beside the open 4f shell of trivalent Ce, Eu or Yb, the gap in r²SCAN usually opens at the 4f levels, and was 4 to 8 times too narrow in our tests on five oxides.", "r²SCAN can choose the wrong magnetic order, or give one to a crystal that really has none."], "caution": "The crystal's structure or ground state is in some doubt; see the notes after the results.", "structure": {"cell": {"a": 4.033, "c": 24.736}, "sites": [["Ce", "4e", 0, 0, 0.3354], ["Hf", "4e", 0, 0, 0.0782], ["O", "2a", 0, 0, 0], ["O", "8g", 0, 0.5, 0.0992], ["Se", "4e", 0, 0, 0.2042]], "relaxed_in": "r²SCAN", "starting_structure": "a calculated one from the Alexandria database"}, "values": {"sites": {"Ce": {"Vzz_1e21_V_per_m2": null}, "Hf": {"Vzz_1e21_V_per_m2": 11.9, "asymmetry": 0.03, "isotope": "177Hf", "quadrupole_coupling_size_MHz": 966, "highest_NQR_line_MHz": 207}, "O1": {"Vzz_1e21_V_per_m2": 0.64, "asymmetry": 0.0, "Vzz_axis": "along c (towards a neighbouring Hf)", "isotope": "17O", "quadrupole_coupling_size_MHz": 0.399, "highest_NQR_line_MHz": 0.12}, "O2": {"Vzz_1e21_V_per_m2": 1.31, "asymmetry": 0.08, "Vzz_axis": "at right angles to c", "isotope": "17O", "quadrupole_coupling_size_MHz": 0.813, "highest_NQR_line_MHz": 0.244}, "Se": {"Vzz_1e21_V_per_m2": 2.65, "asymmetry": 0.15}}}, "ground_state": {"method": "r²SCAN", "program": "dft", "energy_above_hull_meV_per_atom": 21, "magnetic_order": "ferromagnetic", "kind_of_order_is_decided_in_this_method": false}, "notes_on_the_results": {"notes": ["In 10²¹ V/m², Vzz comes out as +6.45 (asymmetry 0.03) at Ce. That isn't given as a value, since the f shell may be partly filled, and this calculation can't be relied on for which of its orbitals are filled.", "By Löwdin's projections, O1's p orbital along the axis of Vzz holds 1.60 electrons, and the two across it 1.68 each on average; O2's p orbital along the axis of Vzz holds 1.64 electrons, and the two across it 1.68 each on average. These counts move charge from anions to cations, so they compare only between sites with like neighbours, and to about 0.03 electron. In our tests an imbalance of under 0.2 electron followed the gradient poorly.", "The remaining notes are on the crystal's structure and ground state.", "The magnetic order is undecided, since the lowest states are too close to rank with confidence.", "The gap depends on the order: in r²SCAN and on the same k-points, another state, with opposed spins and no net moment, has a gap that is 0.21 eV wider."]}, "run_times": {"this_property": ["r²SCAN single point with electric field gradients (11 atoms, 200 k-points, spin-polarised): 3.0 min on 4 vCPUs (Intel Xeon).", "r²SCAN single point (11 atoms, 200 k-points, spin-polarised): 4.2 min on 4 vCPUs (Intel Xeon).", "Together these used 29 vCPU-minutes."]}}